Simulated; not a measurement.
{"step": "Ru(acac)2(CO)2* → Ru(acac)(CO)2* + acac*", "covered_by": "Si*, 20 in the cell, or 12.6 a nm²", "abbreviations": {"acac": "acetylacetonate, C5H7O2"}, "face": "Ru(0001)", "about": "Part of a network of reactions for the thermal atomic layer deposition of Ru on itself. The slab was cut from the crystal at rev-vdW-DF2's lattice (a = 2.711, c = 4.276 Å), and is 6.4 Å thick, with its lowest 50% of atoms held. In rev-vdW-DF2's tests of this slab with Cl, CO and an adatom, a finer k-mesh than the energies' moved an energy of adsorption by up to 0.01 eV (0.5%), a wider cell (where the site was the same) by 0.01 eV (0.6%), and more held layers by 0.07 eV (3.3%), where the percentages are of those energies' mean size.", "method": "Plane-wave PAW DFT in our DFT code. rev-vdW-DF2 made the structures and vibrations, from starts that learned potentials proposed, and r²SCAN+rVV10, optB88-vdW and RPBE are single points on those structures. optB88-vdW is close kin to rev-vdW-DF2, so their agreement shows little. RPBE has no dispersion, so it binds large fragments too weakly, to the slab and to each other. A star marks what is adsorbed. Energies are electronic, with no zero-point energy unless they say so. PET-MAD ran with D3 dispersion. The slab is Ru100, with its lowest 50 atoms held, in a cell of 1.59 nm² by 27.5 Å, with a dipole correction. Its k-mesh is 2×2 shifted for structures and 3×3 shifted for energies, which are extrapolated from a Gaussian smearing of 0.2 eV. Each energy had a search for lower electronic states. rev-vdW-DF2's also tested for a magnet, and the other methods have spin only where it found one. In a bond or a structure the slab's atoms are marked (s) and the layer's (l), and z is from the slab's highest atom under the layer alone. Atoms count as bonded within 1.22 times the sum of their covalent radii plus 0.1 Å, and hollows of different stacking aren't told apart. Wavenumbers are with the slab held still, so by the reduced mass the stretch of a bond to one of its atoms is too low, by up to about half where that atom is much the lighter. The layer is held still too, so the stretch of a heavy atom's bond to one of its light atoms can be several times too low. The layer serves as the surface. Its atoms stay near their places in the lowest arrangement found in which all touch the slab, and none of the slab's moves by over about 1.8 Å. Each energy is taken against that layer alone. Whatever the equation names is added to the whole layer. Whether such a layer would form, or last at a process's temperature, isn't tested here. Each reactant and product is at its lowest found, in a cell of its own with the whole layer. But Ru(acac)2(CO)2* was sought by landing the free molecule, so a lower form may lie behind a barrier. A path may pass through such a form, and the values still count from the given one.", "the_layer_alone_in_rev-vdW-DF2": {"copies_by_their_bonds": {"Si to 3 Ru": 17, "Si to 2 Ru": 3}, "contacts_of_bonding_length_between_copies": {"Si–Si": 27}}, "search": "The learned potential PET-MAD began 32 scans, and refined the lowest. DFT tried 2 of its lowest paths, and a lower one may exist. Moves between sites are taken to be faster than the step.", "known_errors": ["Against 15 barriers of small molecules on Ru, Rh, Ir and NiAl, derived from measurements (three are those of functionals that match molecular beams, one of them RPBE), the mean absolute error was 0.41 eV (46% of the mean size) in rev-vdW-DF2, 0.50 (55%) in r²SCAN+rVV10, 0.35 (39%) in optB88-vdW and 0.16 (18%) in RPBE. On average rev-vdW-DF2 put the 7 from the gas 0.56 eV (77%) too low, the 5 splittings on the surface 0.29 eV (31%) too low and the 3 recombinations 0.28 eV (22%) too high. In rev-vdW-DF2, 29 differences between them of over 0.2 eV (0.87 on average) were 58% off, and 86% had the right sign. So rev-vdW-DF2 missed our pass mark (0.2 eV and 25%, with differences under 50% off and 85% right in sign). RPBE met it. Trends between faces are barely tested. No measured case had a halogen, a precursor or a large ligand, or was on Mo or a silicide.", "In all 26 whole reactions that were checked against tabulated enthalpies (of metal halides, carbonyls and RuO₄), all four methods put the way from the gaseous precursor to the film too far uphill, by a mean 1.6 to 1.9 eV a molecule (47% to 57% of the mean size). Their spread doesn't show this error, and how it's shared among the steps is unknown.", "That check is of clean faces. Among spectators only two values were checked, water's binding among O on Ru and CO's barrier to burning among O on Rh (with 0.44 of a layer, against the measured 0.5), and the mean absolute error was 0.18 eV (20% of the mean size) in rev-vdW-DF2, 0.33 (37%) in r²SCAN+rVV10, 0.18 (21%) in optB88-vdW and 0.27 (30%) in RPBE. These are too few for a pass.", "A lower arrangement may exist. A fragment that is no step's reactant has seldom had such a start.", "Of 161 random states and tops on covered faces, a search twice as long from another seed found one lower by over 0.1 eV for 29 (18%), by 1.12 eV at most, and only a higher one for 25. It found one for 1 of the 2 that had none.", "In 14 random cases with no spin in the narrower cells, VASP's r²SCAN+rVV10 gave the saddles' heights over their two ends within 0.008 eV of this program's on average (1.0% of their mean size), and 0.04 eV at worst."], "outcome": "On the lowest proposed path DFT couldn't converge this step's saddle, so the barrier is only an estimate, which may be too high or too low. The top is no stationary point: DFT relaxed it with its reacting coordinates held where PET-MAD's path was highest, and with springs on any other bond within the adsorbate that was about to part. Its distances from the slab were held too, as a first relaxation slid away from that point or was otherwise unsound. ", "top_above_the_reactants_eV": {"clean": {"rev-vdW-DF2": 0.7, "r²SCAN+rVV10": 0.76, "optB88-vdW": 0.62, "RPBE": 0.78}}, "top_above_the_free_molecule_eV": {"clean": {"rev-vdW-DF2": -2.18, "r²SCAN+rVV10": -2.94, "optB88-vdW": -2.14, "RPBE": 1.31}}, "in_rev-vdW-DF2": {"apart": {"Ru(acac)2(CO)2*": "C to 1 Si; O to 1 Si"}, "at_the_top": {"bonds_to_the_slab_Å": {"O7–Si(l)": [1.74], "O29–Si(l)": [1.81]}, "own_bonds_Å": {"C2–C6": 1.48, "C6–O7": 1.35, "C6–C8": 1.38, "C8–C10": 1.42, "C10–C11": 1.5, "Ru1–O15": 2.06, "C10–O15": 1.28, "C16–C20": 1.5, "Ru1–O21": 2.08, "C20–O21": 1.28, "C20–C22": 1.44, "C22–C24": 1.37, "C24–C25": 1.49, "Ru1–O29": 2.19, "C24–O29": 1.39, "Ru1–C30": 1.84, "C30–O31": 1.16, "Ru1–C32": 1.84, "C32–O33": 1.16}, "bader_charge_e": -0.97, "bader_charges_e": {"Ru1": 1.17, "C2": 0.01, "C6": 0.55, "O7": -1.36, "C8": -0.02, "C10": 0.76, "C11": 0.01, "O15": -1.09, "C16": 0.01, "C20": 0.75, "O21": -1.08, "C22": -0.04, "C24": 0.46, "C25": 0.02, "O29": -1.31, "C30": 0.97, "O31": -1.1, "C32": 0.95, "O33": -1.1}, "work_function_eV": {"the_layer_alone": 4.98, "with_it": 4.02}, "wavenumbers_cm-1": "26i 40 44 48 56 64 66 79 84 91 99 106 114 127 137 148 163 166 168 175 190 203 215 225 233 252 272 321 334 378 395 404 428 444 459 474 488 490 514 524 543 558 567 586 599 640 650 795 801 849 900 910 925 969 973 985 990 994 999 1000 1006 1128 1155 1213 1236 1305 1323 1337 1340 1342 1343 1383 1390 1393 1395 1405 1409 1411 1419 1434 1452 1546 1557 1949 2011 2887 2917 2922 2926 2966 2970 2982 2996 3023 3034 3040 3045 3077 3089", "structure_Å": "Ru1 0.00 0.00 4.54; C2 -2.34 -3.97 3.86; H3 -2.60 -4.35 2.86; H4 -2.24 -4.83 4.54; H5 -3.17 -3.33 4.18; C6 -1.08 -3.18 3.83; O7 -1.08 -2.05 3.10; C8 0.03 -3.54 4.57; H9 -0.01 -4.52 5.04; C10 1.24 -2.82 4.68; C11 2.49 -3.53 5.10; H12 3.37 -2.96 4.79; H13 2.51 -3.62 6.20; H14 2.53 -4.55 4.68; O15 1.35 -1.56 4.48; C16 -1.56 4.02 4.67; H17 -1.85 3.94 5.74; H18 -1.10 5.00 4.49; H19 -2.47 3.92 4.07; C20 -0.61 2.89 4.36; O21 -1.14 1.73 4.30; C22 0.80 3.13 4.30; H23 1.15 4.09 4.68; C24 1.78 2.24 3.93; C25 3.23 2.47 4.16; H26 3.72 1.54 4.49; H27 3.76 2.81 3.25; H28 3.37 3.25 4.92; O29 1.45 1.06 3.28; C30 0.81 0.56 6.10; O31 1.29 0.89 7.10; C32 -1.35 -0.76 5.54; O33 -2.22 -1.18 6.18; Si(l) -1.43 -1.90 1.40; Si(l) 1.79 0.79 1.52"}}, "notes": ["Ru(acac)2(CO)2* is taken as it lands from the gas, with no full bond from its Ru to the slab. A form with one may be much lower, and may be the one in which it lands on another face.", "On the clean face, the reactants are still whole on both sides of the saddle, so it only changes how they're bound.", "The two faces' tops are bound in unlike ways, so their difference includes a change of path.", "In RPBE the reactant lies above the free molecule at this structure, so barriers and rates from that state mean little there."], "doubts": ["Some of these results are doubtful; see the notes after them."], "notes_on_the_results": {"doubts": ["Ru(acac)2(CO)2* moves distant atoms of the slab or the layer by up to 0.69 Å, so its energy may include a change of the face itself.", "In rev-vdW-DF2 2 of 5 starts of Ru(acac)2(CO)2* didn't stay as they were. The lowest of those moved an atom of the surface by 1.8 Å, 0.32 eV above the given state."]}, "run_times": ["a search for a fragment's layers with the learned potential PET-MAD (137 atoms): 3,958 s on 16 vCPUs (AMD EPYC).", "anneals by molecular dynamics, and relaxations with a learned potential, and not DFT (120 atoms): 50 s on one shared H100.", "relaxations with a learned potential, and not DFT (120 atoms): 1 s on one shared H100.", "rev-vdW-DF2 relaxation of a slab in our DFT code, 5 runs (120 atoms): 165 to 324 s each on 16 vCPUs (AMD EPYC, Intel Xeon).", "rev-vdW-DF2 single point on a slab in our DFT code, with a search for lower electronic states, 2 runs (120 atoms): 99 to 1,094 s each on 16 vCPUs (AMD EPYC, Intel Xeon).", "a search for a fragment's poses with the learned potential PET-MAD (153 atoms): 2,075 s on 16 vCPUs (AMD EPYC).", "a search for a step's saddles with the learned potential PET-MAD (153 atoms): 3,232 s on 16 vCPUs (Intel Xeon).", "rev-vdW-DF2 search for a saddle and its ends in our DFT code, with the learned potential PET-MAD choosing the steps (153 atoms): 33,549 s on 16 vCPUs (Intel Xeon).", "a run of our DFT code that needed more memory, 2 runs (120 to 153 atoms): 1,094 to 2,661 s each on 16 vCPUs (Intel Xeon).", "rev-vdW-DF2 single point on a slab in our DFT code, with a search for lower electronic states, 2 runs (120 to 153 atoms): 602 to 952 s each on 32 vCPUs (AMD EPYC, Intel Xeon).", "r²SCAN+rVV10 single point on a slab in our DFT code, with a search for lower electronic states, 2 runs (120 to 153 atoms): 539 to 1,075 s each on 16 vCPUs (AMD EPYC, Intel Xeon).", "optB88-vdW single point on a slab in our DFT code, with a search for lower electronic states, 2 runs (120 to 153 atoms): 161 to 244 s each on 16 vCPUs (AMD EPYC, Intel Xeon).", "RPBE single point on a slab in our DFT code, with a search for lower electronic states, 2 runs (120 to 153 atoms): 145 to 197 s each on 16 vCPUs (Intel Xeon).", "rev-vdW-DF2 relaxation of a held top in our DFT code, with the learned potential PET-MAD choosing the steps (153 atoms): 664 s on 16 vCPUs (Intel Xeon).", "rev-vdW-DF2 force constants of an adsorbate by finite differences in our DFT code, 6 runs (153 atoms): 1,439 to 2,379 s each on 16 vCPUs (AMD EPYC, Intel Xeon)."]}